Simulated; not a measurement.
{"formula": "Cu2Br3F", "space_group": "C2/m", "property": "band gap", "method": {"name": "HSE06, without phonons or spin–orbit coupling", "program": "dft", "known_error": "In our tests on 44 magnetic insulators of 3d metals, HSE06 missed the measured gap, mostly an edge of absorption, by 0.7 eV on average, and was usually too wide."}, "notes": ["Whether the gap is direct is judged in the zone of the magnetic cell, which is twice as large as the crystal's primitive cell and folds its bands.", "The remaining notes are on the crystal's structure and ground state.", "Without a U, r²SCAN+rVV10 can turn an insulating oxide or halide with moments into a metal.", "r²SCAN+rVV10 can give a metal moments that are too large, or that the real one lacks, and can choose the wrong order."], "caution": "The crystal's structure or ground state is in some doubt; see the notes after the results.", "values": {"band_gap_eV": 1.09, "gap_type": "indirect", "least_direct_gap_eV": 1.77, "sizes_of_the_largest_moments_within_atomic_spheres_μB": {"Cu": 0.69, "Br": 0.17}}, "structure": {"cell": {"a": 18.654, "b": 3.38, "c": 12.143, "beta": 136.42}, "sites": [["Cu", "4i", 0.0959, 0, 0.3168], ["Cu", "4i", 0.3731, 0, 0.1358], ["Br", "4i", 0.1929, 0, 0.8109], ["Br", "4i", 0.3628, 0, 0.7683], ["Br", "4i", 0.419, 0, 0.5584], ["F", "4i", 0.079, 0, 0.8909]], "relaxed_in": "r²SCAN+rVV10", "starting_structure": "a calculated one from the Alexandria database"}, "ground_state": {"method": "r²SCAN+rVV10", "program": "dft", "energy_above_hull_meV_per_atom": 80, "band_gap_eV": 0.0, "magnetic_order": "antiferromagnetic", "kind_of_order_is_decided_in_this_method": false}, "notes_on_the_results": {"notes": ["The structure was relaxed as a metal's, since r²SCAN+rVV10 leaves it no gap.", "The remaining notes are on the crystal's structure and ground state.", "The magnetic order is undecided, since the lowest states are too close to rank with confidence."]}, "run_times": {"this_property": ["HSE06 single point with band energies, 2 runs (24 atoms, 36 k-points, spin-polarised): 73 s (bands at 5 k-points) and 2.1 min (bands at 9 k-points) on 32 vCPUs (Intel Xeon)."]}}